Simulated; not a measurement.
{"title": "The residual resistivity of RuSi (CsCl type) with O between the sites, 11.8 for each 100 of all its sites", "composition, at.%": {"Si": 44.7, "Ru": 44.7, "O": 10.5}, "the perfect crystal": "RuSi (CsCl type), Pm-3m (221)", "series": ["The residual resistivity of RuSi (CsCl type) with O between the sites", "The residual resistivity of RuSi (CsCl type) with defects, about 12 for each 100 of all the crystal's sites", "The residual resistivity of conductors with O between the sites, about 12 for each 100 of all the crystal's sites"], "method": "The Kubo–Greenwood formula, summed by our own script on the levels and velocities of plane-wave PAW DFT in VASP 6.6.1, in r²SCAN, PBEsol and LDA, all on structures that PBEsol relaxed at 520 eV on 2×2×2 k-points. Each method has one self-consistent run on each cell, on 8 other inequivalent k-points, at 400 eV, with a Gaussian smearing of 0.1 eV and the PBE PAW datasets O, Si and Ru. The runs have no spin, and no moments were tried. A periodic cell conducts perfectly by itself, so each one's conductivity, as a mean over directions, was summed with an added scattering rate η of 0.1 to 0.5 eV (a Lorentzian's half width), and fitted to 1/(ρ + aη) + cη. The result is the cells' mean ρ, and the extrapolation is our own. The atoms are at rest, so it leaves out phonons, as well as grain boundaries, surfaces, spin–orbit coupling and localisation beyond the cell.", "structures found by": "Three supercells of different shapes each had 106 Si and 106 Ru sites. In each, 25 O atoms were put at random, but at least 2.45 Å apart, on images of one place. That place is the lowest that the learned potential PET-MAD found for a lone one, by relaxing it from 4 holes and points between neighbours. Each cell was shaken and relaxed on PET-MAD, and PBEsol then relaxed its atoms and its cell. The disorder is frozen in, and wasn't annealed. We didn't calculate whether the crystal would hold so much, or would hold it in this form, so a real film may instead have other defects, clusters or a second phase.", "our tests": "We compared about 680 of our results with about 3 defects for each 100 sites, in PBEsol, with the dilute limit by another method and program, which they needn't match exactly. In hosts with ample carriers, about 530 defects with no spin gave a median of 0.99 times that limit, with four fifths between 0.78 and 1.22 times, and all between 0.3 and 2.5. Another 70 weak scatterers, whose limit is under 5 µΩ·cm, gave 0.8 to 2.3 times, and 34 that were run with spin 0.2 to 1.9. In semimetals and other hosts with few carriers, 46 gave 0.1 to 3.3 times. That leaves out the cases that we call unresolved and ten whose guests lay in another place, and no larger amount was compared. The functionals share these errors, so their spread is no bound on them.", "lab check": "This method narrowly passed its lab check on crystals. r²SCAN (or PBEsol, for three with moments) was off by a factor of 1.32 on average, where our limit for passing is 1.35, against the measured residual resistivities of 21 crystals with 2 to 26% of vacancies or solutes. It gave 0.6 to 1.3 times the measured value, but 3.5 times for one nitride whose perfect crystal is unstable. It put in the right order all ten pairs that differ only in amount, and whose measured values differ by over 20%. None had interstitials or exchanged atoms, and none was of NiAl, TiN, Ru, Mo, Rh or Ir.", "doubts": ["Some of these results are doubtful; see the notes after them."], "results": {"r²SCAN": {"the residual resistivity, in µΩ·cm": 399, "the same from each cell alone, µΩ·cm": [408, 409, 379], "the same from η of 0.2 to 0.6 eV, µΩ·cm": 386, "the same for the perfect crystal, which should give zero, µΩ·cm": 2.0, "states at the Fermi level, per eV and atom": 0.22, "the perfect crystal's states there": 0.12}, "PBEsol": {"the residual resistivity, in µΩ·cm": 357, "the same from each cell alone, µΩ·cm": [359, 371, 343], "the same from η of 0.2 to 0.6 eV, µΩ·cm": 346, "the same for the perfect crystal, which should give zero, µΩ·cm": 1.7, "states at the Fermi level, per eV and atom": 0.25, "the perfect crystal's states there": 0.14}, "LDA": {"the residual resistivity, in µΩ·cm": 351, "the same from each cell alone, µΩ·cm": [351, 364, 338], "the same from η of 0.2 to 0.6 eV, µΩ·cm": 340, "the same for the perfect crystal, which should give zero, µΩ·cm": 1.7, "states at the Fermi level, per eV and atom": 0.25, "the perfect crystal's states there": 0.14}}, "the methods' range, as % of their mean": 13, "the resistivity over the number of defects for each 100 of all the sites, µΩ·cm": {"r²SCAN": 34, "PBEsol": 30, "LDA": 30}, "each element's rough share of the states at the Fermi level within the atoms' spheres, in r²SCAN, %": {"Si": 7, "Ru": 89, "O": 4}, "the relaxed cells, in PBEsol": {"density, g/cm³": 8.03, "the perfect crystal's density, g/cm³": 8.67, "swelling over the perfect crystal with as many sites, % by volume (unsure by 0.5 points or more)": 11.1, "a guest's mean number of host atoms within 1.25 times its distance from the second nearest": {"Si": 2.0, "Ru": 2.0}, "the largest principal strain of any cell against the perfect crystal, at equal volumes, % (unsure by up to 2 points)": 3.5, "rms move of the atoms from their sites, Å": 0.37, "shortest and typical distance from an atom of the first element to the nearest of the second, Å": {"O–O": [2.35, 2.8], "O–Ru": [2.03, 2.1], "O–Si": [1.67, 1.75], "Ru–Ru": [2.67, 2.84], "Ru–Si": [2.25, 2.37], "Si–Si": [2.5, 2.79]}}, "the first cell": {"vectors, Å": [[0.144, -12.173, 6.213], [2.834, -6.012, -12.209], [14.73, 2.924, 3.233]], "atoms, Å": [["O", 10.37, -8.03, -2.85], ["O", 2.76, -7.52, -2.28], ["O", 8.88, -14.09, -4.43], ["O", 8.99, -5.12, 4.7], ["O", 2.83, -9.89, -7.5], ["O", 10.29, -5.48, -2.91], ["O", 8.13, -10.65, 3.44], ["O", 5.18, -10.02, -7.42], ["O", 11.72, -8.45, -7.68], ["O", 9.63, -13.56, 0.17], ["O", 14.78, -10.68, -1.99], ["O", 14.85, -8.35, -1.19], ["O", 5.9, -7.75, -8.09], ["O", 3.82, -2.78, -4.66], ["O", 8.87, -1.1, 2.17], ["O", 1.94, -13.5, 0.75], ["O", 5.18, -12.14, -1.37], ["O", 4.92, -14.49, -5.96], ["O", 5.44, -10.59, 6.72], ["O", 8.83, -11.5, -4.54], ["O", 14.62, -7.45, 1.1], ["O", 15.83, -11.8, -4.51], ["O", 13.48, -12.15, -3.51], ["O", 9.09, -7.73, 5.16], ["O", 13.11, -9.4, 4.34], ["Si", 3.97, -11.21, -7.55], ["Si", 4.6, -16.83, -4.37], ["Si", 4.43, -13.8, -4.26], ["Si", 4.47, -13.81, -1.38], ["Si", 4.34, -10.59, -4.49], ["Si", 4.26, -10.58, -1.29], ["Si", 4.52, -10.36, 1.62], ["Si", 4.99, -10.45, 4.19], ["Si", 4.37, -7.27, -7.22], ["Si", 4.46, -7.45, -4.43], ["Si", 4.33, -7.68, -1.42], ["Si", 4.32, -7.5, 1.47], ["Si", 4.54, -7.51, 4.57], ["Si", 4.39, -4.35, -7.46], ["Si", 4.4, -4.45, -4.36], ["Si", 4.3, -4.62, -1.42], ["Si", 4.36, -4.67, 1.43], ["Si", 7.45, -10.62, -7.75], ["Si", 4.49, -13.3, 1.93], ["Si", 4.38, -1.55, -1.27], ["Si", 4.39, -1.8, 1.58], ["Si", 7.4, -4.62, -10.16], ["Si", 7.17, -13.69, -4.78], ["Si", 7.36, -13.66, -1.61], ["Si", 7.3, -10.57, -4.5], ["Si", 7.27, -10.43, -1.34], ["Si", 7.23, -10.47, 1.84], ["Si", 7.49, -10.81, 5.05], ["Si", 7.57, -7.64, -7.54], ["Si", 7.18, -7.56, -4.5], ["Si", 7.18, -7.59, -1.56], ["Si", 7.34, -7.44, 1.31], ["Si", 7.54, -7.53, 4.28], ["Si", 10.59, -13.72, -4.39], ["Si", 7.37, -4.56, -7.39], ["Si", 7.25, -4.46, -4.46], ["Si", 7.29, -4.6, -1.5], ["Si", 7.34, -4.65, 1.33], ["Si", 7.35, -4.5, 4.29], ["Si", 7.31, -13.79, 1.83], ["Si", 7.37, -1.69, -1.4], ["Si", 7.36, -1.76, 1.45], ["Si", 10.28, -7.42, -7.36], ["Si", 10.41, -4.58, -10.16], ["Si", 10.24, -13.51, -1.47], ["Si", 10.32, -10.54, -4.3], ["Si", 10.31, -10.59, -1.1], ["Si", 10.33, -10.83, 1.71], ["Si", 10.53, -10.59, 5.01], ["Si", 10.07, -7.61, -4.58], ["Si", 10.36, -7.58, -1.17], ["Si", 10.36, -7.56, 1.5], ["Si", 10.76, -7.85, 4.79], ["Si", 13.12, -13.65, -4.36], ["Si", 10.24, -4.54, -7.33], ["Si", 10.33, -4.53, -4.41], ["Si", 10.34, -4.5, -1.42], ["Si", 10.35, -4.64, 1.43], ["Si", 10.64, -4.74, 4.5], ["Si", 10.27, -1.66, -4.42], ["Si", 10.23, -1.63, -1.56], ["Si", 10.43, -1.56, 1.49], ["Si", 13.29, -7.61, -7.57], ["Si", 10.34, 1.44, 1.87], ["Si", 13.41, -13.84, -1.1], ["Si", 13.3, -10.54, -4.48], ["Si", 13.16, -10.59, -1.21], ["Si", 13.23, -10.84, 1.86], ["Si", 13.35, -11.08, 4.77], ["Si", 13.3, -7.57, -4.43], ["Si", 13.27, -7.54, -1.25], ["Si", 13.38, -7.86, 2.24], ["Si", 13.55, -7.9, 5.29], ["Si", 13.48, -8.02, 8.33], ["Si", 13.21, -4.48, -7.21], ["Si", 13.34, -4.6, -4.39], ["Si", 13.29, -4.42, -1.42], ["Si", 13.28, -4.7, 1.61], ["Si", 13.19, -4.49, 4.56], ["Si", 16.62, -10.23, -4.35], ["Si", 13.13, -1.53, -4.4], ["Si", 13.19, -1.55, -1.35], ["Si", 13.27, -1.62, 1.63], ["Si", 13.26, -1.68, 4.53], ["Si", 13.21, 1.37, 1.75], ["Si", 16.16, -4.7, -7.41], ["Si", 16.43, -14.04, -1.01], ["Si", 16.32, -10.94, -1.03], ["Si", 16.13, -11.02, 1.65], ["Si", 1.61, -13.53, 2.39], ["Si", 15.99, -7.54, -4.73], ["Si", 16.43, -7.61, -1.54], ["Si", 1.51, -10.8, -1.38], ["Si", 1.5, -10.51, 1.91], ["Si", 1.68, -10.65, 4.89], ["Si", 16.31, -4.48, -4.24], ["Si", 16.12, -4.37, -1.4], ["Si", 1.25, -7.91, -1.3], ["Si", 1.5, -7.75, 1.76], ["Si", 4.57, -13.64, -7.46], ["Si", 16.17, -1.73, -4.44], ["Si", 1.32, -4.37, -4.61], ["Si", 1.39, -4.52, -1.53], ["Si", 1.48, -4.66, 1.42], ["Si", 1.55, -1.52, -1.19], ["Si", 4.37, -7.7, -10.54], ["Ru", 14.7, -3.19, 5.9], ["Ru", 2.91, -6.23, -11.97], ["Ru", 3.06, -15.49, -5.73], ["Ru", 3.13, -15.4, -2.94], ["Ru", 3.09, -12.4, -5.63], ["Ru", 2.86, -12.46, -2.75], ["Ru", 3.03, -11.78, 0.48], ["Ru", 3.11, -12.15, 3.6], ["Ru", 2.83, -9.23, -9.57], ["Ru", 3.0, -8.64, -5.75], ["Ru", 2.77, -9.55, -2.93], ["Ru", 2.85, -9.02, 0.24], ["Ru", 3.1, -9.2, 3.22], ["Ru", 3.01, -6.26, -9.01], ["Ru", 2.85, -5.79, -6.06], ["Ru", 2.78, -5.61, -3.13], ["Ru", 2.88, -6.06, 0.06], ["Ru", 2.92, -6.26, 3.02], ["Ru", 2.78, -15.2, -0.19], ["Ru", 2.91, -2.87, -2.65], ["Ru", 2.9, -3.17, 0.09], ["Ru", 2.98, -0.28, 0.41], ["Ru", 6.51, -15.74, -6.08], ["Ru", 6.04, -15.12, -3.04], ["Ru", 6.17, -11.98, -6.21], ["Ru", 5.96, -12.18, -3.33], ["Ru", 5.94, -12.05, 0.65], ["Ru", 6.03, -12.51, 3.55], ["Ru", 5.8, -9.45, -9.32], ["Ru", 5.8, -9.01, -5.66], ["Ru", 5.67, -9.26, -2.84], ["Ru", 5.78, -9.07, 0.0], ["Ru", 5.87, -8.69, 2.82], ["Ru", 6.21, -8.9, 5.71], ["Ru", 5.83, -5.73, -8.86], ["Ru", 5.72, -5.69, -5.88], ["Ru", 5.58, -6.13, -2.91], ["Ru", 5.8, -6.17, -0.07], ["Ru", 5.89, -5.89, 2.8], ["Ru", 6.08, -2.77, -6.24], ["Ru", 5.87, -3.23, -2.8], ["Ru", 5.83, -3.27, 0.06], ["Ru", 5.92, -2.96, 3.0], ["Ru", 5.95, -0.43, 0.23], ["Ru", 8.94, -15.3, -2.53], ["Ru", 9.04, -12.03, -6.58], ["Ru", 8.68, -11.93, -2.43], ["Ru", 8.69, -11.68, 0.36], ["Ru", 8.89, -12.55, 3.1], ["Ru", 8.85, -9.12, -6.22], ["Ru", 8.48, -9.05, -3.06], ["Ru", 8.7, -8.91, -0.15], ["Ru", 8.76, -8.82, 2.64], ["Ru", 8.93, -9.53, 6.66], ["Ru", 8.87, -6.02, -8.89], ["Ru", 8.64, -6.19, -5.95], ["Ru", 8.32, -6.1, -3.07], ["Ru", 8.76, -6.04, -0.22], ["Ru", 8.79, -6.04, 2.63], ["Ru", 8.86, -3.39, -5.89], ["Ru", 8.78, -3.15, -3.04], ["Ru", 8.77, -3.16, -0.14], ["Ru", 8.8, -3.29, 2.63], ["Ru", 8.88, -0.18, -0.25], ["Ru", 11.84, -14.93, -2.59], ["Ru", 11.69, -12.02, -5.63], ["Ru", 11.48, -11.97, -2.72], ["Ru", 12.01, -12.09, 0.23], ["Ru", 11.75, -12.17, 3.22], ["Ru", 11.69, -9.04, -5.54], ["Ru", 12.19, -9.12, -2.81], ["Ru", 11.81, -9.03, 0.11], ["Ru", 11.46, -9.26, 3.01], ["Ru", 11.83, -9.06, 6.83], ["Ru", 11.8, -5.69, -8.57], ["Ru", 11.68, -6.07, -5.65], ["Ru", 12.28, -6.06, -2.83], ["Ru", 11.77, -5.97, -0.03], ["Ru", 11.75, -6.18, 2.92], ["Ru", 11.92, -6.14, 5.89], ["Ru", 11.88, -3.09, -5.73], ["Ru", 11.8, -2.97, -2.83], ["Ru", 11.72, -3.01, 0.07], ["Ru", 11.7, -3.19, 3.01], ["Ru", 11.72, 0.01, 0.1], ["Ru", 11.78, -0.23, 3.08], ["Ru", 14.68, -3.33, -8.77], ["Ru", 15.13, -12.67, -2.42], ["Ru", 14.91, -12.57, 0.36], ["Ru", 14.65, -12.39, 3.23], ["Ru", 14.56, -9.17, -6.18], ["Ru", 14.93, -8.99, -3.23], ["Ru", 14.67, -9.56, 0.6], ["Ru", 15.09, -9.02, 3.55], ["Ru", 14.93, -9.12, 6.8], ["Ru", 14.62, -6.23, -6.15], ["Ru", 14.97, -6.02, -3.11], ["Ru", 14.72, -5.74, -0.04], ["Ru", 14.6, -6.2, 3.83], ["Ru", 15.0, -6.19, 6.79], ["Ru", 14.79, -3.28, -5.85], ["Ru", 14.69, -3.07, -2.92], ["Ru", 14.63, -2.88, 0.02], ["Ru", 14.67, -3.23, 2.97], ["Ru", 14.64, 0.02, 0.13], ["Ru", 14.7, -0.19, 3.05]]}, "notes_on_the_results": {"doubts": ["Above about 300 µΩ·cm, localisation and the functionals' too small gaps matter, so the true value may be far higher.", "In the relaxation up to 15 of a cell's atoms on sites moved by over 0.6 Å, so many of its defects may have changed their form, and the name says only how they began.", "A cell changed its shape by 3%, which a film's surroundings might not allow."]}, "run_times": ["relaxations with the learned potential PET-MAD, and not DFT, 5 runs (55 to 237 atoms): 35 to 2,325 s each on 4 vCPUs (AMD EPYC, Intel Xeon).", "PBEsol relaxation, in VASP, 11 runs (212 to 237 atoms): 595 to 11,406 s each on 32 vCPUs (AMD EPYC, Intel Xeon).", "r²SCAN single point with optical matrix elements, in VASP, 6 runs (212 to 237 atoms): 1,211 to 3,288 s each on 32 vCPUs (AMD EPYC).", "PBEsol single point with optical matrix elements, in VASP, 6 runs (212 to 237 atoms): 935 to 3,027 s each on 32 vCPUs (AMD EPYC, Intel Xeon).", "LDA single point with optical matrix elements, in VASP, 6 runs (212 to 237 atoms): 882 to 2,778 s each on 32 vCPUs (AMD EPYC)."]}